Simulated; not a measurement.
{"formula": "Cu3MgFe2O8", "space_group": "R-3m", "property": "shifts of the vibrations at Γ with pressure", "method": {"name": "harmonic modes at Γ, from force constants by displacements in r²SCAN+U, in cells with 2% less and more volume, with the shape and atoms relaxed, in the same magnetic order", "program": "The DFT code, with our own scripts for the modes and their slopes", "known_error": "In our only test on a metal, Sb, the slope was nearly twice the measured one, while in 14 insulators without moments, half of 62 measured slopes, all under 10 cm⁻¹ per GPa, were met within 0.4."}, "notes": ["A Grüneisen parameter is −d ln ν/d ln V, and a slope is that times the frequency over the bulk modulus, both at zero pressure and 0 K.", "In our tests, two codes' Grüneisen parameters differed by up to 0.15 for lines above 170 cm⁻¹, and mostly by up to 0.4 for those from 90 to 150, and none under 90 was compared. For a line near 90 cm⁻¹ that pressure softens fast, they were −5.9 and −4.4.", "In our tests on 20 non-magnetic metals in r²SCAN, 1.5 times the k-points along each axis changed the highest line's Grüneisen parameter by 3% or less in 18, and by 10 and 14% in the other two.", "The k-points can move a metal's low modes far: in our tests a denser mesh raised one by half in one metal, and made a large imaginary one real in another.", "The remaining notes are on the crystal's structure and ground state.", "r²SCAN binds monovalent Cu in oxides too weakly against divalent Cu and the metal, by about 0.1 eV for each Cu atom in our test against measurement. So it makes Cu₂O unstable against CuO and Cu, though the real one is stable.", "r²SCAN+U can choose the wrong magnetic order, or give one to a crystal that really has none."], "caution": "Some of these results are doubtful; see the notes after them.", "values": {"highest_mode_slope_cm-1_per_GPa": 4.9, "highest_mode_gruneisen_parameter": 1.39, "least_gruneisen_parameter_of_modes_from_50_cm-1": -0.28, "modes": [{"frequency_cm-1": 146, "symmetry": "Eg", "allowed_in": "Raman", "gruneisen_parameter": 1.9, "slope_cm-1_per_GPa": 1.5, "kinetic_energy_and_motion": "O 51%, Fe 49%"}, {"frequency_cm-1": 172, "symmetry": "A1u", "allowed_in": "neither Raman nor infrared", "gruneisen_parameter": 0.19, "slope_cm-1_per_GPa": 0.2, "kinetic_energy_and_motion": "Cu 87%"}, {"frequency_cm-1": 173, "symmetry": "Eu", "allowed_in": "infrared", "gruneisen_parameter": 0.47, "slope_cm-1_per_GPa": 0.4, "kinetic_energy_and_motion": "Cu 74%"}, {"frequency_cm-1": 183, "symmetry": "Eu", "allowed_in": "infrared", "gruneisen_parameter": -0.24, "slope_cm-1_per_GPa": -0.2, "kinetic_energy_and_motion": "Cu 56%, Fe 28%, O 15%"}, {"frequency_cm-1": 191, "symmetry": "A2u", "allowed_in": "infrared", "gruneisen_parameter": -0.28, "slope_cm-1_per_GPa": -0.3, "kinetic_energy_and_motion": "Fe 33%, Cu 30%, O 23%"}, {"frequency_cm-1": 193, "symmetry": "A1g", "allowed_in": "Raman", "gruneisen_parameter": 1.03, "slope_cm-1_per_GPa": 1.1, "kinetic_energy_and_motion": "Fe 73%, O 27%"}, {"frequency_cm-1": 213, "symmetry": "A2g", "allowed_in": "neither Raman nor infrared", "gruneisen_parameter": 1.16, "slope_cm-1_per_GPa": 1.3, "kinetic_energy_and_motion": "O 100%; stretches Cu–O"}, {"frequency_cm-1": 243, "symmetry": "Eg", "allowed_in": "Raman", "gruneisen_parameter": 0.94, "slope_cm-1_per_GPa": 1.2, "kinetic_energy_and_motion": "O 83%, Fe 17%; stretches Cu–O"}, {"frequency_cm-1": 261, "symmetry": "Eu", "allowed_in": "infrared", "gruneisen_parameter": 0.92, "slope_cm-1_per_GPa": 1.3, "kinetic_energy_and_motion": "Cu 62%, Mg 22%"}, {"frequency_cm-1": 303, "symmetry": "Eg", "allowed_in": "Raman", "gruneisen_parameter": 1.26, "slope_cm-1_per_GPa": 2.0, "kinetic_energy_and_motion": "O 92%"}, {"frequency_cm-1": 310, "symmetry": "A2u", "allowed_in": "infrared", "gruneisen_parameter": 1.39, "slope_cm-1_per_GPa": 2.3, "kinetic_energy_and_motion": "Cu 72%, Fe 27%"}, {"frequency_cm-1": 361, "symmetry": "Eu", "allowed_in": "infrared", "gruneisen_parameter": 1.55, "slope_cm-1_per_GPa": 3.0, "kinetic_energy_and_motion": "O 43%, Cu 26%, Mg 21%; stretches Cu–O"}, {"frequency_cm-1": 381, "symmetry": "Eu", "allowed_in": "infrared", "gruneisen_parameter": 1.53, "slope_cm-1_per_GPa": 3.1, "kinetic_energy_and_motion": "O 42%, Cu 24%, Mg 20%; stretches Cu–O"}, {"frequency_cm-1": 388, "symmetry": "A2u", "allowed_in": "infrared", "gruneisen_parameter": 1.04, "slope_cm-1_per_GPa": 2.1, "kinetic_energy_and_motion": "Cu 51%, O 30%, Mg 19%"}, {"frequency_cm-1": 424, "symmetry": "A1u", "allowed_in": "neither Raman nor infrared", "gruneisen_parameter": 1.59, "slope_cm-1_per_GPa": 3.6, "kinetic_energy_and_motion": "O 87%; stretches Cu–O"}, {"frequency_cm-1": 428, "symmetry": "Eu", "allowed_in": "infrared", "gruneisen_parameter": 1.65, "slope_cm-1_per_GPa": 3.7, "kinetic_energy_and_motion": "O 75%; stretches Cu–O"}, {"frequency_cm-1": 436, "symmetry": "Eg", "allowed_in": "Raman", "gruneisen_parameter": 1.09, "slope_cm-1_per_GPa": 2.5, "kinetic_energy_and_motion": "O 87%"}, {"frequency_cm-1": 451, "symmetry": "A2u", "allowed_in": "infrared", "gruneisen_parameter": 1.87, "slope_cm-1_per_GPa": 4.5, "kinetic_energy_and_motion": "Mg 59%, O 37%"}, {"frequency_cm-1": 464, "symmetry": "A1g", "allowed_in": "Raman", "gruneisen_parameter": 1.37, "slope_cm-1_per_GPa": 3.4, "kinetic_energy_and_motion": "O 81%, Fe 19%"}, {"frequency_cm-1": 488, "symmetry": "Eu", "allowed_in": "infrared", "gruneisen_parameter": 1.4, "slope_cm-1_per_GPa": 3.6, "kinetic_energy_and_motion": "O 94%; stretches Cu–O"}, {"frequency_cm-1": 527, "symmetry": "A2u", "allowed_in": "infrared", "gruneisen_parameter": 2.48, "slope_cm-1_per_GPa": 6.9, "kinetic_energy_and_motion": "O 83%; stretches Fe–O and Cu–O"}, {"frequency_cm-1": 538, "symmetry": "Eg", "allowed_in": "Raman", "gruneisen_parameter": 1.97, "slope_cm-1_per_GPa": 5.6, "kinetic_energy_and_motion": "O 87%; stretches Fe–O"}, {"frequency_cm-1": 544, "symmetry": "A1g", "allowed_in": "Raman", "gruneisen_parameter": 1.78, "slope_cm-1_per_GPa": 5.1, "kinetic_energy_and_motion": "O 91%; stretches Fe–O"}, {"frequency_cm-1": 569, "symmetry": "Eu", "allowed_in": "infrared", "gruneisen_parameter": 2.12, "slope_cm-1_per_GPa": 6.4, "kinetic_energy_and_motion": "O 84%; stretches Fe–O"}, {"frequency_cm-1": 660, "symmetry": "A2u", "allowed_in": "infrared", "gruneisen_parameter": 1.54, "slope_cm-1_per_GPa": 5.4, "kinetic_energy_and_motion": "O 98%; stretches Fe–O and Cu–O"}, {"frequency_cm-1": 661, "symmetry": "A1g", "allowed_in": "Raman", "gruneisen_parameter": 1.39, "slope_cm-1_per_GPa": 4.9, "kinetic_energy_and_motion": "O 100%; stretches Fe–O and Cu–O"}], "bulk_modulus_GPa": 189, "percent_change_of_axes_for_1_percent_of_volume": {"a": 0.33, "c": 0.34}}, "structure": {"cell": {"a": 5.864, "c": 14.327}, "sites": [["Cu", "9d", 0.5, 0, 0.5], ["Mg", "3a", 0, 0, 0], ["Fe", "6c", 0, 0, 0.3794], ["O", "6c", 0, 0, 0.2479], ["O", "18h", 0.158, 0.842, 0.089]], "relaxed_in": "r²SCAN+U (U = 2.5 eV on Fe)", "starting_structure": "a calculated one, made by putting other elements into a structure from the Materials Project or the Crystallography Open Database and relaxing it with the learned potential PET-OMat"}, "ground_state": {"method": "r²SCAN+U", "program": "dft", "energy_above_hull_meV_per_atom": 21, "magnetic_order": "ferrimagnetic"}, "notes_on_the_results": {"notes": ["If it's really a metal, free electrons largely hide the infrared lines.", "A separate calculation of its harmonic spectrum, by frozen waves, found no imaginary mode at its own wavevectors.", "The remaining notes are on the crystal's structure and ground state.", "The crystal comes out as a metal with its U, which suits insulators: a U favours moments, and an order of charges or orbitals that would open a gap can be missed."]}, "run_times": {"this_property": ["r²SCAN+U relaxation in a fixed cell, 5 runs (14 atoms, 9×9×9 k-mesh, spin-polarised): from 21 s (1 step) to 43 s (4 steps) on 16 vCPUs (AMD EPYC), summing to 2.6 min.", "r²SCAN+U finite-difference Γ-point phonons with their ground state, 3 runs (14 atoms, 9×9×9 k-mesh, spin-polarised): 19 to 37 min each on 16 vCPUs (Intel Xeon), summing to 92 min.", "Together these used 25 vCPU-hours."]}}